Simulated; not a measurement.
{"formula": "CaFeSn3", "space_group": "I4mm", "property": "relaxed structure and formation energy", "method": {"name": "r²SCAN", "program": "dft", "known_error": "On magnetic metals in our tests, it missed measured formation enthalpies by 0.08 eV per atom and volumes by 2% on average. Its competing phases and elements may have used any of our builds. Put on one zero, their energies agreed within 0.13 meV per atom in nine of ten, but about one magnetic run in fifty ended in another state."}, "notes": ["A learned potential took the relaxation's first steps, and DFT finished it. No distortion of lower symmetry was looked for, except any that an order of spins or orbitals brings, so the crystal may be unstable against one.", "The values with spin–orbit coupling rest on a further run, with no atom moved and the spins started along c. All the others leave it out.", "The hull is built from a list of measured and predicted phases of these elements, in the same method. Most of those were relaxed by a learned potential and then loosely by DFT, which in a few left the potential's cell as it was.", "In our tests the cohesive energies of 22 transition metals missed by 0.4 eV per atom on average, and a compound carries its elements' errors in proportion.", "The states at the Fermi level are averaged over about 0.1 eV.", "A label such as Sn1 counts that element's sites, in the structure's order.", "Our list of phases has no other structure of this formula, so none was compared.", "r²SCAN puts the magnetic metals Cr, Fe and Co too low in energy beside many of their compounds, so one that has been made can seem unstable, most of all where that element is among its competing phases. In our tests, the formation energies of CoSb, Co₂P, Zr₂Co, HfCo₂, FeGe, FeSi and Cr₃Si lay about 0.1 to 0.2 eV per atom above measured ones, but those of Pt's alloys with Cr or Fe (CrPt₃, FePt, FePt₃ and Fe₃Pt) lay about as far below. r²SCAN puts grey tin, the reference for Sn, about 0.1 eV per atom too far below white tin, the metal (against the real difference in Mehl et al., arXiv:2010.07168). So a metal's formation energy can be about 0.1 eV too high for each Sn atom, as our fit to measured intermetallics also finds, with a wide scatter. That changes its energy above the hull only where elemental Sn is a competing phase.", "r²SCAN can give a metal moments that are too large, or that the real one lacks, and can choose the wrong order."], "values": {"formation_energy_eV_per_atom": -0.116, "energy_above_hull_meV_per_atom": 213, "cohesive_energy_eV_per_atom": 3.42, "band_gap_eV": 0.0, "states_at_fermi_level_per_eV_per_atom": 0.51, "unenhanced_sommerfeld_coefficient_mJ_per_K2_per_mol_of_atoms": 1.2, "density_g_per_cm3": 6.05, "volume_Å3_per_atom": 24.81, "magnetic_order": "ferromagnetic", "kind_of_order_is_decided_in_this_method": true, "net_moment_μB_per_formula_unit": 1.79, "formation_energy_with_spin_orbit_eV_per_atom": -0.117, "band_gap_with_spin_orbit_eV": 0.0, "states_at_fermi_level_with_spin_orbit_per_eV_per_atom": 0.51, "dimensions_of_bonding": 3, "is_polar": true, "nearest_neighbours_Å": {"Fe–Sn": 2.48, "Ca–Sn": 3.43}, "neighbours": {"Ca": "12 Sn (4 at 3.43, 4 at 3.55 and 4 at 3.68 Å) and 1 Fe at 3.50 Å", "Fe": "5 Sn (1 at 2.48 and 4 at 2.55 Å) and 1 Ca at 3.50 Å", "Sn1": "1 Fe at 2.48 Å, 4 Sn at 3.16 Å and 4 Ca at 3.43 Å", "Sn2": "2 Fe at 2.55 Å (140° apart), 6 Sn (2 at 3.16 and 4 at 3.38 Å) and 4 Ca (2 at 3.55 and 2 at 3.68 Å)"}, "lowest_mixture_of_other_formulas": [{"formula": "CaSn2", "space_group": "R-3m", "share_of_atoms": 0.6, "formation_energy_eV_per_atom": -0.548, "structure_is_by_analogy": true}, {"formula": "Fe", "share_of_atoms": 0.2}, {"formula": "Sn", "share_of_atoms": 0.2}], "energy_above_that_mixture_meV_per_atom": 213}, "structure": {"cell": {"a": 4.782, "c": 10.851}, "sites": [["Ca", "2a", 0, 0, 0], ["Fe", "2a", 0, 0, 0.3224], ["Sn", "2a", 0, 0, 0.551], ["Sn", "4b", 0, 0.5, 0.2417]], "relaxed_in": "r²SCAN", "before_relaxation": {"source": "a guess, made by putting other elements into a known structure and scaling its cell", "space_group": "I4mm", "cell": {"a": 4.685, "c": 10.753}, "sites": [["Ca", "2a", 0, 0, 0], ["Fe", "2a", 0, 0, 0.341], ["Sn", "2a", 0, 0, 0.571], ["Sn", "4b", 0, 0.5, 0.25]]}}, "notes_on_the_results": {"notes": ["The formation energy is relative to fcc Ca, ferromagnetic bcc Fe and grey Sn."]}, "run_times": {"relaxation_and_ground_state": ["The learned potential PET-OMat, first guess at the structure, which DFT may not use (5 atoms): 7 s on 4 vCPUs (AMD EPYC).", "r²SCAN single point, 13 runs: from 8 s (5 atoms, 400 k-points, light settings) to 30 s (5 atoms, 864 k-points, spin-polarised) on 4 vCPUs (AMD EPYC), summing to 3.7 min.", "r²SCAN single point, 7 runs (spin-polarised): from 15 s (10 atoms, 216 k-points, light settings) to 2.3 min (20 atoms, 225 k-points) on 16 vCPUs (AMD EPYC), summing to 4.3 min.", "r²SCAN relaxation, 3 runs (spin-polarised): from 13 s (5 atoms, 400 k-points, 5 steps) to 97 s (20 atoms, 96 k-points, 7 steps) on 16 vCPUs (AMD EPYC), summing to 2.8 min.", "r²SCAN single point with band energies (5 atoms, 864 k-points, bands at 153 k-points, spin-polarised): 17 s on 16 vCPUs (AMD EPYC).", "r²SCAN single point with density of states (5 atoms, 147 k-points, 1,176-point k-mesh for the density of states, spin-polarised): 27 s on 4 vCPUs (AMD EPYC).", "r²SCAN+SOC single point with density of states (5 atoms, 147 k-points, 1,176-point k-mesh for the density of states): 20 s on 16 vCPUs (AMD EPYC).", "Together these used 2.4 vCPU-hours."]}}